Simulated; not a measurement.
{"formula": "NaTlCdCl4", "space_group": "P2_1/m", "property": "relaxed structure and formation energy", "method": {"name": "r²SCAN+rVV10", "program": "our DFT code"}, "notes": ["A learned potential took the relaxation's first steps, and DFT finished it. No distortion of lower symmetry was looked for, except any that an order of spins or orbitals brings, so the crystal may be unstable against one.", "The values with spin–orbit coupling rest on a further run, with no atom moved. All the others leave it out. In our tests on six compounds, our DFT code and VASP differed by 0.01 eV per atom on average in the coupling's effect on the formation energy.", "The hull is built from a list of measured and predicted phases of these elements, in the same method. Most of those were relaxed by a learned potential and then loosely by DFT, which in a few left the potential's cell as it was.", "Without spin–orbit coupling, which lowers free atoms of Tl, Pb, Bi and Po, the cohesive energy is too high.", "A label such as Cl1 counts that element's sites, in the structure's order.", "The formation energy is relative to bcc Na, hcp Tl, hcp Cd and Cl₂ molecules.", "Our list of phases has no other structure of this formula, so none was compared.", "Without spin–orbit coupling, the gap in r²SCAN+rVV10 of a halide of Tl or Pb is typically about 10% too narrow.", "With spin–orbit coupling a gap in r²SCAN+rVV10 is usually too narrow, so it needn't be nearer the real one than the gap without."], "values": {"formation_energy_eV_per_atom": -1.497, "energy_above_hull_meV_per_atom": 103, "cohesive_energy_eV_per_atom": 2.93, "band_gap_eV": 4.04, "gap_is_direct": false, "least_direct_gap_eV": 4.1, "density_g_per_cm3": 4.12, "volume_Å3_per_atom": 27.74, "magnetic_order": "none", "formation_energy_with_spin_orbit_eV_per_atom": -1.469, "band_gap_with_spin_orbit_eV": 3.87, "least_direct_gap_with_spin_orbit_eV": 3.99, "dimensions_of_bonding": 3, "is_polar": false, "nearest_neighbours_Å": {"Cd–Cl": 2.44, "Na–Cl": 2.76, "Tl–Cl": 3.04}, "neighbours": {"Na": "6 Cl at 2.76 to 3.04 Å [NaCl₆ trigonal prism]", "Tl": "6 Cl at 3.04 to 3.37 Å [2 more Cl at 3.75 Å]", "Cd": "4 Cl (1 at 2.44, 1 at 2.45 and 2 at 2.48 Å) [CdCl₄ tetrahedron, angles 93 to 115°]", "Cl1": "1 Cd at 2.44 Å, 1 Na at 2.76 Å and 1 Tl at 3.04 Å", "Cl2": "1 Cd at 2.45 Å, 1 Na at 3.04 Å and 1 Tl at 3.09 Å", "Cl3": "1 Cd at 2.48 Å, 2 Na at 2.83 and 2.93 Å and 2 Tl at 3.28 and 3.37 Å"}, "shortest_distances_of_other_pairs_Å": {"Na–Cd": 3.55, "Tl–Cd": 3.84}, "lowest_mixture_of_other_formulas": [{"formula": "TlCdCl3", "space_group": "Pnma", "share_of_atoms": 0.714, "formation_energy_eV_per_atom": -1.38, "structure_is_from": "the Materials Project"}, {"formula": "NaCl", "space_group": "Fm-3m", "share_of_atoms": 0.286, "formation_energy_eV_per_atom": -2.147, "structure_is_from": "the Materials Project"}], "energy_above_that_mixture_meV_per_atom": 103}, "structure": {"cell": {"a": 6.904, "b": 6.944, "c": 8.462, "beta": 106.81}, "sites": [["Na", "2e", 0.211, 0.25, 0.0577], ["Tl", "2e", 0.2263, 0.25, 0.5467], ["Cd", "2e", 0.7544, 0.25, 0.17], ["Cl", "2e", 0.5066, 0.25, 0.8973], ["Cl", "2e", 0.5628, 0.25, 0.3725], ["Cl", "4f", -0.0131, 0.4911, 0.7816]], "relaxed_in": "r²SCAN+rVV10", "before_relaxation": {"source": "a calculated one from the Alexandria database", "space_group": "P2_1/m", "cell": {"a": 7.234, "b": 7.356, "c": 8.549, "beta": 106}, "sites": [["Na", "2e", 0.2018, 0.25, 0.0534], ["Tl", "2e", 0.2293, 0.25, 0.5506], ["Cd", "2e", 0.7389, 0.25, 0.1661], ["Cl", "2e", 0.4998, 0.25, 0.8963], ["Cl", "2e", 0.5283, 0.25, 0.3512], ["Cl", "4f", 0.0132, 0.5008, 0.7834]]}}, "notes_on_the_results": {"notes": ["Through its 6 Cl, Na shares faces with 2 Tl, edges with 2 Na and 2 Cd, and corners with 4 Tl and 2 Cd. Through its 6 Cl, Tl shares faces with 2 Na, edges with 2 Tl and 1 Cd, and corners with 4 Na and 4 Cd. Through its 4 Cl, Cd shares edges with 2 Na and 1 Tl, and corners with 2 Na and 4 Tl.", "No moments survive from a start with parallel spins.", "The band gap is indirect, from a point near k = (0, 0.3, 0.5) to the zone-boundary point k = (0, 0, 0.5). At their nearest, the two edges' k-points lie 0.27 Å⁻¹ apart. The least direct gap lies at the zone-boundary point k = (0, 0, 0.5). Here k is in the reciprocal axes of the conventional cell."], "on_the_method": {"known_error": "On compounds with a large volume per atom in our tests, it missed measured formation enthalpies by 0.06 eV per atom and volumes by 1.7% on average. Its competing phases and elements may have used any of our builds. Put on one zero, their energies agreed within 0.13 meV per atom in nine of ten, but about one magnetic run in fifty ended in another state."}}, "run_times": {"relaxation_and_ground_state": ["The learned potential PET-MAD, first guess at the structure, which DFT may not use (14 atoms): 17 s on 4 vCPUs (AMD EPYC).", "Our DFT code, r²SCAN+rVV10 single point, 2 runs (14 atoms): 5 s (3×3×3 k-mesh) and 14 s (24 k-points, spin-polarised) on 4 vCPUs (AMD EPYC).", "Our DFT code, r²SCAN+rVV10 relaxation, 2 runs (14 atoms): 8 s (24 k-points, 8 steps) and 8 s (96 k-points, 2 steps) on 16 vCPUs.", "Our DFT code, r²SCAN+rVV10 single point with band energies, 2 runs (14 atoms, 24 k-points): 4 s (bands at 42 k-points) and 16 s (bands at 86 k-points) on 16 vCPUs.", "Our DFT code, r²SCAN+rVV10 single point with band energies (14 atoms, 24 k-points, bands at 17 k-points): 12 s on 4 vCPUs (AMD EPYC).", "Our DFT code, r²SCAN+rVV10+SOC single point with band energies, 2 runs (14 atoms, 3×3×3 k-mesh): 13 s (with a search for the band edges over many further k-points) and 14 s (bands at 14 k-points) on 16 vCPUs (Intel Xeon).", "Together these used 20 vCPU-minutes."]}}